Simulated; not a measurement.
{"formula": "TiAg", "space_group": "P4/nmm", "property": "electric field gradients and quadrupole couplings", "method": {"name": "r²SCAN", "program": "dft", "known_error": "In our tests on 74 crystals, none a known magnet or with a U, 83 quadrupole couplings lay typically 10% from the measured ones, but small ones can be far off, and in four salts with nearly degenerate d orbitals Fe's Mössbauer splittings were mostly 1.6 to 3 times too large."}, "notes": ["The gradients are for atoms at rest. Vzz is the tensor's principal value of largest size. A coupling is the size of eQVzz/h, for the isotope's tabulated quadrupole moment Q (Stone, IAEA, INDC(NDS)-0833, 2021).", "The gradients are those of the magnetic state, whose order, uneven filling of the orbitals or slight distortion can give a site a gradient or an asymmetry that the structure's symmetry forbids. Where it makes a site's atoms differ, the largest is given. An NQR line leaves out the hyperfine field of that order, which would split it.", "The remaining notes are on the crystal's structure and ground state.", "A crystal with this formula and space group has been made, but this one began from another, predicted structure, and needn't have the same arrangement of atoms."], "caution": "Some of these results are doubtful; see the notes after them.", "values": {"sites": {"Ti": {"Vzz_1e21_V_per_m2": 2.65, "asymmetry": 0.02, "Vzz_axis": "along c", "isotope": "49Ti", "quadrupole_coupling_size_MHz": 15.9, "highest_NQR_line_MHz": 3.4}, "Ag": {"Vzz_1e21_V_per_m2": -5.98, "asymmetry": 0.02}}}, "structure": {"origin_choice": 2, "cell": {"a": 3.251, "c": 6.387}, "sites": [["Ti", "2c", 0.25, 0.25, 0.1271], ["Ag", "2c", 0.25, 0.25, 0.6283]], "relaxed_in": "r²SCAN", "starting_structure": "a calculated one from the Alexandria database"}, "ground_state": {"method": "r²SCAN", "program": "dft", "energy_above_hull_meV_per_atom": 24, "magnetic_order": "antiferromagnetic", "kind_of_order_is_decided_in_this_method": false}, "notes_on_the_results": {"notes": ["At Ag, a coarser mesh of k-points may change the gradient by up to a quarter, or by 0.04 × 10²¹ V/m² where it is small.", "The remaining notes are on the crystal's structure and ground state.", "The crystal lies 24 meV per atom above another structure of this formula, one from the Materials Project in space group P4/nmm too, with much the same sites.", "The magnetic order is undecided, since the lowest states are too close to rank with confidence. Only some starts reach its moments, and DFT often gives such a metal moments that the real one lacks, so this one's may not be real."]}, "run_times": {"this_property": ["r²SCAN single point with electric field gradients, 2 runs (8 atoms, spin-polarised): 42 s (1,536 k-points) and 64 s (3,087 k-points) on 16 vCPUs (AMD EPYC)."]}}